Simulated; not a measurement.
{"formula": "Li3CeP2", "space_group": "P-3m1", "property": "relaxed structure and formation energy", "method": {"name": "r²SCAN", "program": "dft", "known_error": "On compounds other than oxides and halides in our tests, it missed measured formation enthalpies by 0.06 eV per atom and volumes by 1.6% on average. Its competing phases and elements may have used any of our builds. Put on one zero, their energies agreed within 0.13 meV per atom in nine of ten, but about one magnetic run in fifty ended in another state."}, "notes": ["A learned potential took the relaxation's first steps, and DFT finished it. No distortion of lower symmetry was looked for, except any that an order of spins or orbitals brings, so the crystal may be unstable against one.", "The hull is built from a list of measured and predicted phases of these elements, in the same method. Most of those were relaxed by a learned potential and then loosely by DFT, which in a few left the potential's cell as it was.", "A label such as Li1 counts that element's sites, in the structure's order.", "The formation energy is relative to bcc Li, fcc Ce and black P (measured enthalpies usually start from red P or else from white P, which lies higher).", "Our list of phases has no other structure of this formula, so none was compared.", "r²SCAN leaves the 4f electron of trivalent Ce at the Fermi level, which can make an insulator a metal. A partly filled 4f shell has several states in r²SCAN, and a calculation can end in one that is up to 0.1 eV per atom above the lowest.", "r²SCAN can give a metal moments that are too large, or that the real one lacks, and can choose the wrong order.", "The moment on Ce is the spin alone, without the orbital moment, which opposes the spin and is usually larger."], "caution": "Some of these results are doubtful; see the notes after them.", "values": {"formation_energy_eV_per_atom": -1.135, "energy_above_hull_meV_per_atom": 0, "cohesive_energy_eV_per_atom": 3.71, "band_gap_eV": 0.0, "states_at_fermi_level_per_eV_per_atom": 0.06, "unenhanced_sommerfeld_coefficient_mJ_per_K2_per_mol_of_atoms": 0.15, "density_g_per_cm3": 3.54, "volume_Å3_per_atom": 17.41, "magnetic_order": "ferromagnetic", "kind_of_order_is_decided_in_this_method": false, "net_moment_μB_per_formula_unit": 1.0, "dimensions_of_bonding": 3, "is_polar": false, "nearest_neighbours_Å": {"Li–P": 2.52, "Li–Li": 2.61, "Ce–P": 3.01}, "neighbours": {"Li1": "6 Li at 2.61 Å, 6 P at 2.93 Å and 2 Ce at 3.41 Å", "Li2": "4 P (3 at 2.52 and 1 at 2.60 Å), 3 Li at 2.61 Å and 3 Ce at 3.45 Å [LiP₄ tetrahedron, angles 106 to 113°; 3 more Li at 3.09 Å]", "Ce": "6 P at 3.01 Å and 8 Li (2 at 3.41 and 6 at 3.45 Å) [CeP₆ octahedron]", "P": "7 Li (3 at 2.52, 1 at 2.60 and 3 at 2.93 Å) and 3 Ce at 3.01 Å"}, "lowest_mixture_of_other_formulas": [{"formula": "Li3P", "space_group": "P6_3/mmc", "share_of_atoms": 0.667, "formation_energy_eV_per_atom": -0.799, "structure_is_from": "the Materials Project"}, {"formula": "CeP", "space_group": "Fm-3m", "share_of_atoms": 0.333, "formation_energy_eV_per_atom": -1.767, "structure_is_from": "the Materials Project"}], "energy_above_that_mixture_meV_per_atom": -14}, "structure": {"cell": {"a": 4.203, "c": 6.828}, "sites": [["Li", "1a", 0, 0, 0], ["Li", "2d", "1/3", "2/3", 0.1401], ["Ce", "1b", 0, 0, 0.5], ["P", "2d", "1/3", "2/3", 0.7598]], "relaxed_in": "r²SCAN", "before_relaxation": {"source": "a calculated one from the Open Quantum Materials Database", "space_group": "P-3m1", "cell": {"a": 4.192, "c": 6.806}, "sites": [["Li", "1a", 0, 0, 0], ["Li", "2d", "1/3", "2/3", 0.1381], ["Ce", "1b", 0, 0, 0.5], ["P", "2d", "1/3", "2/3", 0.7627]]}}, "notes_on_the_results": {"notes": ["The states at the Fermi level are averaged over about 0.1 eV. Its bands overlap so little that this average may be what gives it most of them, so they and the Sommerfeld coefficient are only rough.", "Another state ties with parallel spins, which are shown by convention.", "Through its 6 P, Li1 shares faces with 6 Li and 2 Ce, edges with 6 Li, and corners with 6 Li (Li–P–Li 130°) and 12 Ce. Through its 4 P, Li2 shares faces with 3 Li, edges with 3 Li and 3 Ce, and corners with 9 Li (Li–P–Li 113 to 130°) and 6 Ce. Through its 6 P, Ce shares faces with 2 Li, edges with 6 Li and 6 Ce, and corners with 24 Li.", "The relaxed crystal is itself among the listed phases, one built by analogy with a form of Li₃LaP₂.", "The magnetic order is undecided, since the lowest states are too close to rank with confidence.", "Any gap is under 0.05 eV, as the valence and conduction bands touch or nearly do. They are at most 0.04 eV apart.", "Its bands, in r²SCAN, touch or overlap only slightly, and that functional can close a real gap."]}, "run_times": {"relaxation_and_ground_state": ["The learned potential PET-MAD, first guess at the structure, which DFT may not use (6 atoms): 18 s on 4 vCPUs (Intel Xeon).", "r²SCAN single point, 2 runs (6 atoms): 9 s (450 k-points, light settings) and 12 s (144 k-points, spin-polarised) on 4 vCPUs (Intel Xeon).", "r²SCAN relaxation (6 atoms, 450 k-points, spin-polarised, 6 steps): 30 s on 16 vCPUs (Intel Xeon).", "r²SCAN single point, 6 runs (spin-polarised): from 13 s (6 atoms, 576 k-points, light settings) to 71 s (6 atoms, 1,176 k-points) on 4 vCPUs, summing to 3.5 min.", "r²SCAN single point, 5 runs (spin-polarised): from 13 s (12 atoms, 288 k-points, light settings) to 41 s (24 atoms, 144 k-points, light settings) on 16 vCPUs (Intel Xeon), summing to 2.2 min.", "r²SCAN single point with band energies, 4 runs (6 atoms, 1,176 k-points, spin-polarised): from 16 s (bands at 18 k-points) to 35 s (bands at 827 k-points) on 16 vCPUs (Intel Xeon), summing to 1.7 min.", "r²SCAN single point with band energies, 2 runs (6 atoms, 1,176 k-points, spin-polarised): 69 s (bands at 11 k-points) and 70 s (bands at 12 k-points) on 4 vCPUs (Intel Xeon).", "Together these used 96 vCPU-minutes."]}}